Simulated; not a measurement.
{"formula": "C12H10O2PbS2", "space_group": "P2_1/c", "property": "effective masses", "method": {"name": "r²SCAN+rVV10 without spin–orbit coupling or phonons, as the bare bands' conductivity masses, averaged over each edge's carriers at 300 K", "program": "The DFT code and BoltzTraP2 26.3.1", "known_error": "Without spin–orbit coupling, masses in compounds of Tl, Pb, Bi, Po or At can be far off, and in our tests on two lead chalcogenides were about four times the measured ones or more."}, "notes": ["The layers lie in the bc plane.", "A carrier's mass is the harmonic mean over directions.", "The distance to the next band is the least at one k-point, among the states within 0.1 eV of the edge.", "Spin–orbit coupling on its heavy atoms can change the masses markedly.", "Values are capped at 50 mₑ. A heavier mass is only rough, and the interpolation's noise can make it far too light.", "Coordinates of k are in the reciprocal axes of the conventional cell.", "The remaining notes are on the crystal's structure and ground state.", "Without spin–orbit coupling, the gap in r²SCAN+rVV10 of a compound of Pb, Bi or Po can be far wider than the real one, as it is in PbTe and Bi₂Te₃.", "With spin–orbit coupling a gap in r²SCAN+rVV10 is usually too narrow, so it needn't be nearer the real one than the gap without."], "caution": "The crystal's structure or ground state is in some doubt; see the notes after the results.", "structure": {"cell": {"a": 14.987, "b": 5.11, "c": 7.554, "beta": 97.71}, "sites": [["Pb", "2a", 0, 0, 0], ["H", "4e", 0.1932, 0.1408, 0.7084], ["H", "4e", 0.2325, 0.6422, 0.5048], ["H", "4e", 0.3529, 0.1419, 0.6652], ["H", "4e", 0.3927, 0.6445, 0.4637], ["H", "4e", 0.491, 0.335, 0.7531], ["C", "4e", 0.2007, -0.0009, 0.3576], ["C", "4e", 0.2364, 0.2985, 0.7645], ["C", "4e", 0.2581, 0.7008, 0.9295], ["C", "4e", 0.3267, 0.2975, 0.741], ["C", "4e", 0.3485, 0.7001, 0.9072], ["C", "4e", 0.3828, 0.0013, 0.3126], ["O", "4e", 0.4719, -0.0083, 0.2892], ["S", "4e", 0.0853, 0.502, 0.8846]], "relaxed_in": "r²SCAN+rVV10", "starting_structure": "a measured one from the Crystallography Open Database"}, "values": {"electron_mass_mₑ": 0.72, "electron_masses_by_direction_mₑ": {"along b": 0.42, "along c": 0.55, "normal to the bc plane": "over 50"}, "electron_mass_within_layers_mₑ": 0.48, "electron_density_of_states_mass_mₑ": 1.1, "effective_density_of_conduction_states_at_300_K_per_cm3": 3e+19, "conduction_bottom_at": "Γ", "distance_to_the_next_conduction_band_eV": 0.38, "hole_mass_mₑ": 1.6, "hole_masses_by_direction_mₑ": {"along b": 0.89, "along c": 1.4, "normal to the bc plane": 38}, "hole_mass_within_layers_mₑ": 1.1, "hole_density_of_states_mass_mₑ": 3.0, "effective_density_of_valence_states_at_300_K_per_cm3": 1.3e+20, "valence_top_at": "zone-boundary point k = (0.5, 0.5, 0)", "distance_to_the_next_valence_band_eV": 0.0}, "ground_state": {"method": "r²SCAN+rVV10", "program": "dft", "energy_above_hull_meV_per_atom": 184, "magnetic_order": "none"}, "notes_on_the_results": {"notes": ["Electrons, whose edge lies at Γ: 0.42 mₑ along b, 0.55 along c and 150 normal to the bc plane, with a harmonic mean of 0.72. Within the layers the mass runs from 0.42 mₑ along b to 0.55 along c, with a harmonic mean of 0.48. Their density-of-states mass, with all bands and valleys, is 1.12 mₑ. At the edge's own wavevector, the next band lies 0.47 eV higher. Among the states within 0.1 eV of the edge, that vertical distance falls to about 0.38 eV.", "Two bands meet at the valence top.", "The remaining notes are on the crystal's structure and ground state.", "The crystal's relaxation moved far from the starting structure."]}, "run_times": {"this_property": ["r²SCAN+rVV10 single point with band energies, 6 runs (54 atoms, 18 k-points): from 12 s (bands at 1 k-point) to 92 s (bands at 320 k-points) on 16 vCPUs (AMD EPYC), summing to 5.6 min.", "BoltzTraP2, band interpolation and Boltzmann transport (54 atoms, 4 bands, 455 irreducible k-points): 3 s on 4 vCPUs (Intel Xeon).", "Together these used 89 vCPU-minutes."]}}